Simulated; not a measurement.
{"formula": "Y2CuIn3", "space_group": "P3m1", "property": "optical response and colour of a metal", "method": {"name": "r²SCAN", "program": "dft", "known_error": "In our tests on 21 metals, its reflectance near 633 nm missed the measured one by 4 percentage points in the median, but by 19 to 28 in copper, TiN and AuAl₂, and in an earlier test by 38 in VN."}, "notes": ["The spectrum is that of independent particles, without local fields or spin–orbit coupling. The free electrons' damping isn't calculated, but taken as 0.1 eV. The transitions between bands are smeared by 0.1 eV, and their lifetimes, which would smooth peaks and dips, are left out.", "A reflectance is a flat surface's at normal incidence, and the colour is that of its mirror reflection in daylight. They and ε are means over polarisations. The film is free-standing and has that mean ε, and the sunlight is AM1.5G. The sphere is far smaller than the wavelength, and a value for a range is a mean over photon energy.", "The lowest plasmon is taken as the first energy at which ε₁ rises through zero with an ε₂ under 2, or under 5 if that zero is sharp. The strongest peak of energy loss can lie far higher. Over 8 eV ε₁ often grazes zero, so the plasmon can be many eV wide, and another zero could have counted. Its energy hasn't been tested against measurement."], "caution": "The crystal's structure or ground state is in some doubt; see the notes after the results.", "values": {"unscreened_plasma_energy_of_free_electrons_eV": 2.11, "least_unscreened_plasma_energy_over_polarisations_eV": 1.39, "polarisation_of_plasmon_and_onset": "across c", "lowest_plasmon_eV": 12.08, "interband_onset_eV": null, "reflectance_percent": {"450 nm": 51, "550 nm": 53, "633 nm": 58, "650 nm": 58}, "permittivity_at_633_nm": {"ε1": 2.0, "ε2": 28}, "interband_ε2": {"0.5 eV": 4.9, "0.75 eV": 9.2, "1 eV": 26, "1.25 eV": 35, "1.5 eV": 26, "2 eV": 26, "3 eV": 16, "5 eV": 7.2}, "colour_CIELAB": {"L*": 78, "a*": 2, "b*": 4, "C*": 4}, "sunlight_absorbed_by_an_opaque_piece_percent": 46, "daylight_through_a_10_nm_film_percent": 21, "width_of_hyperbolic_range_eV": 0.02, "absorption_of_a_small_sphere_in_water_um2_per_um3": {"400 to 700 nm": 13, "700 to 1350 nm": 3.4}, "mean_interband_ε2_from_800_to_2500_nm": 22}, "structure": {"cell": {"a": 4.688, "c": 7.492}, "sites": [["Y", "1a", 0, 0, 0], ["Y", "1a", 0, 0, 0.4598], ["Cu", "1b", "1/3", "2/3", 0.1737], ["In", "1b", "1/3", "2/3", 0.7893], ["In", "1c", "2/3", "1/3", 0.2425], ["In", "1c", "2/3", "1/3", 0.6704]], "relaxed_in": "r²SCAN", "starting_structure": "a guess, made by putting other elements into another crystal's structure, and relaxing or resizing it with learned potentials"}, "ground_state": {"method": "r²SCAN", "program": "dft", "energy_above_hull_meV_per_atom": 7, "magnetic_order": "none"}, "notes_on_the_results": {"notes": ["The free electrons' plasma energy is 2.11 eV (2.4 across c and 1.4 along c). The plasmon is given for light polarised across c, where the crystal conducts best. That polarisation's ε₁ first rises through zero at 0.41 eV, but with an ε₂ of 13 that is too damped to count as a plasmon. The lowest zero that is sharp, or has little loss, is the plasmon at 12.08 eV.", "Up to 8 eV, the mean ε₂ of the transitions between bands has local peaks of 35 at 1.2 eV and 31 at 1.8 eV. For light polarised across c, the ε₂ of the transitions between bands is already over 1 at 0.3 eV, the lowest energy that is looked at, so no onset is given. A clear window, in which it stays under 1 just above the plasmon, is looked for only where the plasmon lies under 5 eV.", "At 633 nm, by axis, ε is 5.7 + 25i across c and −5.6 + 32i along c. Depending on the polarisation, it reflects 54% across c and 64% along c, a contrast of 10 points.", "The absorption of a small sphere of it in water has no strong, clear peak between 0.5 and 5 eV, but rises to 72 μm² per μm³ by 5 eV. The sphere's plasmon needs ε₁ near −3.5 and a small ε₂.", "From 1.82 eV to 3.62 eV, ε₁ is negative for one polarisation and positive for another, and that is the widest of several such stretches. But to count as hyperbolic it has to be larger in size than ε₂ in both, and no such range is 0.05 eV wide. Within that stretch it comes nearest at 2.48 eV, where ε is 4.4 + 17i across c and −4.4 + 17i along c.", "The remaining notes are on the crystal's structure and ground state.", "Learned potentials relaxed some other structures of this formula and put them higher, and DFT didn't calculate them, so one may still be lower."]}, "run_times": {"this_property": ["r²SCAN single point with independent-particle optics (6 atoms, 450 k-points, 92 bands, k·p interpolation between the k-points): 65 s on 4 vCPUs (AMD EPYC)."]}}